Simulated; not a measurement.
{"formula": "Mg4MnTe4Se", "space_group": "I-4", "property": "magnetic ordering temperature, exchange couplings and magnons", "method": {"name": "r²SCAN+rVV10 fit to collinear orders' energies, with a classical Monte Carlo", "program": "The DFT code and UppASD 6.0.2", "known_error": "On insulators in our tests, it came within a quarter of the measured ordering temperature for 8 of 17, and was mostly too high."}, "notes": ["The couplings are from the energies of collinear orders, with the relaxed crystal held. 10 runs were made, in cells of up to 40 atoms. The k-meshes have 8 to 18 points.", "The magnons are from linear spin-wave theory without anisotropy.", "The Curie–Weiss temperature is much rougher than an ordering temperature, and can have the wrong sign where couplings compete.", "A coupling's neighbours are the number of such pairs that an atom of its first site has, on average.", "With the same couplings, quantum spins S would have mean-field and Curie–Weiss temperatures (S + 1)/S times as large as these classical ones.", "For Cr, Mn, Fe and Ni, r²SCAN's couplings are about 1.2 to 2.2 times too strong (judging by Alaei et al., arXiv:2504.15764). Classical spins order too low, which partly hides that in the temperature.", "The values leave out spin–orbit coupling.", "The remaining notes are on the crystal's structure and ground state.", "Without a U, the gap in r²SCAN+rVV10 of a compound with moments on an open d shell can be several times too narrow.", "With spin–orbit coupling a gap in r²SCAN+rVV10 is usually too narrow, so it needn't be nearer the real one than the gap without.", "r²SCAN+rVV10 can choose the wrong magnetic order, or give one to a crystal that really has none."], "caution": "Some of these results are doubtful; see the notes after them.", "values": {"neel_temperature_K": 2.3, "mean_field_temperature_K": 3.3, "curie_weiss_temperature_K": -4.8, "model_keeps_the_order": true, "magnon_bandwidth_meV": 0.42, "fastest_magnon_speed_km_per_s": 0.32, "slowest_magnon_speed_km_per_s": 0.1, "mean_spins_with_what_they_induce_μB": {"Mn": 5.0}, "chief_couplings": [{"pair": "Mn–Mn", "distance_Å": 6.31, "neighbours": 2, "spins": "parallel", "J_meV": -0.1}, {"pair": "Mn–Mn", "distance_Å": 7.72, "neighbours": 8, "spins": "opposed", "J_meV": -0.13}]}, "structure": {"cell": {"a": 9.968, "c": 6.315}, "sites": [["Mg", "8g", 0.0946, 0.3089, 0.4828], ["Mn", "2a", 0, 0, 0], ["Te", "8g", 0.0989, 0.7985, 0.7536], ["Se", "2c", 0, 0.5, 0.25]], "relaxed_in": "r²SCAN+rVV10", "starting_structure": "a calculated one, made by putting other elements into a structure from the Materials Project or the Crystallography Open Database and relaxing it with the learned potential PET-OMat"}, "ground_state": {"method": "r²SCAN+rVV10", "program": "dft", "energy_above_hull_meV_per_atom": 21, "magnetic_order": "antiferromagnetic"}, "notes_on_the_results": {"notes": ["They are fitted to E = −Σ J e·e over pairs of unit vectors, so a positive J favours parallel spins. There are 2 couplings, out to 7.7 Å, which take in those of longer bonds. The fit misses the energies by 0.06 meV per spin, where those energies span 1.1 meV per spin. So large a misfit could hide weak couplings that matter, so the results are rough.", "All of one atom's couplings add up to: Mn +0.85 meV. In such a sum each counts as positive where it favours this order. In the model, parallel spins lie 1.0 meV per spin above this order, with the structure held.", "In the model this order is stable against every small turn, so no spiral, canting or other order lies lower.", "The remaining notes are on the crystal's structure and ground state.", "The ground state's band edges weren't searched for again with spin–orbit coupling, so its gap with that may be too wide."]}, "run_times": {"this_property": ["r²SCAN+rVV10 single point, 2 runs (20 atoms, 16 k-points, spin-polarised): 20 to 33 s each on 4 vCPUs (AMD EPYC).", "r²SCAN+rVV10 single point, 8 runs (spin-polarised): from 15 s (20 atoms, 16 k-points) to 30 s (40 atoms, 10 k-points) on 16 vCPUs (AMD EPYC), summing to 3.0 min.", "UppASD, classical Heisenberg Monte Carlo temperature scan with the model's ground state and spin waves (2 spins and 10 couplings per cell, supercells of some thousands of spins): 23 s on 16 vCPUs (AMD EPYC).", "Together these used 58 vCPU-minutes."]}}